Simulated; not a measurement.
{"material": "amorphous SiO₂/largely crystalline HfO₂ with an oxide layer of Tb", "family": "dipole layers between amorphous silica and largely crystalline hafnia", "design": {"dopant": "Tb", "codopant": null, "share": 50}, "added_cations_1e14_per_cm2": {"Tb": 7.26}, "method": "Learned potentials made this structure. NEP89 quenched the two films, and PET-MAD relaxed them, and then, with every mass set to 25 u, melted the middle of the stack at 5000 K, held it at 3200 K for 4.5 ps, cooled it to 1400 K in 9 ps and then to 100 K, and relaxed it. r²SCAN in our DFT code at 500 eV (PAW, Γ point, dipole correction) then relaxed it for up to 12 steps, towards 0.12 eV/Å. Atoms tagged 0 stayed where the potentials put them, and those tagged 2 moved as one body. The undoped stacks' and crystalline oxides' values were calculated beforehand in our DFT code, with the same PAW files. A threshold shift is the vacuum step of a blank, which is the same stack with a layer of HfO₂, less this stack's. The learned potential is poor for open 4f shells, so it melted Y in place of Tb, and only the DFT relaxation tells the two apart. There Tb is trivalent, with its 4f electrons held in the core, so their levels are left out of the gap.", "check_against_measurements": "This method missed its check: for six elements, differences between mean shifts were 0.32 V off, where 0.25 was allowed and predicting no change gives 0.44. That supports a large change's direction, and not its size. The other quantities are unchecked. No measured shift was compared for Tb.", "limits": "There is no silicon channel, gate metal or fixed charge, and the layer was put at the interface by hand. The potentials have no explicit long-range electrostatics. PET-MAD's energies favour large dipoles more than r²SCAN's do, so it probably exaggerates differences between layers. The slab's free faces can set its gap. The melt's height is fixed by an assumed volume for each oxide, which the added thickness mostly repeats.", "note": "This is one small glass. Its step scatters from glass to glass by 0.6 to 1.2 V, depending on the layer, so only the mean of many is a prediction. A state's shares are as our DFT code divides it among the atoms, and another division would give other shares.", "caution": "Some of these results are doubtful; see the notes after them.", "zero_of_the_shifts": "The blank only adds HfO₂ to HfO₂, which should shift nothing, yet its vacuum step lies 0.26 ± 0.05 V from that of the stack with no layer, for an unknown cause. So the zero of these shifts is unsure by about that much, and those from the blank were mostly more negative than the measured ones.", "threshold_shift_of_all_cells_V": {"mean": -0.387, "standard_error": 0.08, "cells": 128, "mean_from_the_stack_with_no_layer": -0.123}, "r2SCAN": {"vacuum_step_hafnia_less_silica_eV": -1.121, "slab_gap_eV": 4.289, "highest_filled_state_shares": {"O": 0.96, "Si": 0.0, "Hf": 0.04, "Tb": 0.0}, "lowest_empty_state_shares": {"O": 0.5, "Si": 0.01, "Hf": 0.46, "Tb": 0.04}, "threshold_shift_V": -0.274, "largest_force_left_eV_per_angstrom": 0.06, "dopants": {"Tb": {"effective_coordination_number": 5.04, "oxygen_bond_angstrom": 2.275, "share_of_its_oxygens_on_Si": 0.53, "share_of_its_oxygens_on_Hf": 0.63}}, "Si_O_Si_bridges": 38, "oxygens_on_one_Si": 20, "O_O_bonds": 0}, "structure_from_the_learned_potentials": {"cell_angstrom": [10.5, 10.5, 29.0], "elements": "O O Si O Si O O O O O Si Si O O O O O O O Si O O Si O O O O O Si O O O O Si O Si O Si O O Si O O O Si O O O Si O Si Si Si Si Si O O O O O O O O O Si Si Si Si O Si O Si O O O Hf O O O O O O O Hf Hf O O O O O Hf Hf O O O O O O Hf Hf O O Hf O Hf O O Hf Hf O Hf Hf O O Hf O Hf O O Hf O O O O O O Hf O Hf O O Hf O O O Hf O Hf Hf O O Hf Hf O Tb Tb O O Tb O O Tb Tb Tb O O O Tb O O O O Tb O", "tags": "11101100100001111100010011001010101110101001101101000000001100000111111121221212111222211121221111211111122112211222122221212222112211121122211211111111111111111111", "positions_angstrom": [[1.588, 8.005, 12.767], [10.163, 4.313, 9.225], [1.284, 0.656, 9.105], [2.556, 7.418, 8.554], [8.657, 8.576, 14.003], [5.787, 5.26, 14.641], [2.048, 0.667, 7.728], [3.734, 3.728, 5.794], [1.357, 9.648, 9.673], [0.396, 8.59, 7.51], [4.088, 7.032, 8.204], [5.14, 9.681, 6.675], [4.251, 5.845, 7.117], [9.816, 8.534, 15.138], [4.387, 0.539, 11.308], [9.964, 1.449, 15.074], [0.288, 7.326, 9.843], [3.191, 4.172, 14.784], [7.866, 5.01, 7.405], [4.957, 4.532, 6.478], [5.914, 10.472, 7.877], [8.131, 0.036, 9.347], [1.022, 4.642, 8.368], [4.654, 8.32, 7.414], [1.013, 7.124, 16.86], [5.988, 9.188, 9.978], [7.579, 8.41, 7.706], [7.849, 2.363, 8.144], [8.487, 2.047, 14.881], [9.134, 9.117, 5.633], [9.009, 4.87, 11.702], [1.551, 3.405, 7.456], [6.912, 4.441, 9.716], [1.189, 8.236, 8.858], [5.73, 9.287, 12.618], [9.801, 3.835, 10.75], [3.726, 8.311, 11.228], [7.139, 3.821, 8.224], [2.738, 5.66, 11.857], [9.204, 5.132, 5.262], [2.213, 4.326, 11.036], [6.347, 9.361, 5.6], [3.873, 10.435, 6.002], [2.208, 4.78, 9.483], [4.953, 9.409, 11.21], [7.524, 7.031, 5.519], [5.827, 5.426, 11.837], [10.313, 1.232, 8.774], [2.306, 0.413, 6.144], [2.122, 1.57, 10.129], [7.704, 5.474, 5.856], [7.001, 9.549, 8.7], [0.225, 5.644, 5.65], [2.143, 3.384, 5.914], [7.676, 8.526, 6.08], [5.615, 3.677, 7.695], [6.231, 4.824, 5.45], [2.024, 1.841, 5.41], [5.012, 6.476, 9.447], [8.959, 2.43, 10.574], [0.423, 7.21, 5.194], [0.58, 5.734, 7.243], [1.295, 9.807, 5.478], [1.266, 4.502, 5.085], [0.193, 8.676, 5.918], [2.951, 7.327, 12.315], [6.296, 5.872, 10.32], [8.789, 1.521, 9.209], [7.479, 6.949, 10.386], [2.474, 7.048, 17.514], [3.42, 8.145, 16.824], [2.992, 1.472, 11.497], [9.237, 6.932, 22.08], [2.276, 10.353, 18.37], [7.488, 9.684, 23.854], [5.74, 8.396, 23.474], [4.035, 0.462, 20.29], [2.242, 4.412, 21.891], [7.932, 1.927, 13.358], [3.992, 2.002, 23.913], [4.988, 10.315, 15.277], [4.12, 5.438, 20.289], [6.194, 8.038, 16.461], [9.244, 3.153, 23.478], [0.489, 0.568, 22.38], [5.746, 4.404, 21.894], [0.493, 2.002, 23.907], [1.698, 10.297, 15.624], [0.541, 0.238, 20.363], [7.466, 0.487, 20.289], [9.238, 8.396, 23.473], [9.895, 8.145, 17.15], [3.985, 9.686, 23.848], [7.489, 7.244, 23.901], [8.479, 6.79, 17.429], [10.407, 8.583, 19.183], [5.186, 8.156, 19.397], [6.002, 5.305, 17.771], [7.489, 5.813, 22.374], [6.678, 10.037, 16.545], [7.429, 9.256, 18.439], [5.455, 2.968, 13.297], [6.592, 7.239, 18.355], [8.4, 3.678, 15.156], [1.715, 9.158, 19.861], [3.987, 7.246, 23.9], [3.99, 4.441, 23.846], [3.276, 1.783, 18.917], [3.42, 10.147, 16.54], [0.485, 9.687, 23.845], [3.988, 5.815, 22.374], [5.958, 4.473, 19.741], [10.084, 4.173, 17.854], [7.494, 2.0, 23.915], [3.99, 0.568, 22.386], [0.491, 4.443, 23.842], [2.288, 5.033, 19.64], [5.743, 9.654, 21.896], [2.24, 6.934, 22.076], [5.744, 3.15, 23.481], [2.242, 1.682, 22.092], [2.178, 0.852, 12.705], [5.739, 6.928, 22.084], [9.774, 1.737, 18.857], [2.237, 9.658, 21.89], [9.242, 4.407, 21.891], [2.242, 3.154, 23.476], [5.743, 1.679, 22.099], [4.292, 4.664, 13.302], [1.833, 3.082, 19.342], [9.24, 1.682, 22.094], [7.491, 0.565, 22.387], [7.79, 3.68, 19.223], [4.698, 3.144, 18.752], [2.313, 7.304, 19.144], [2.238, 8.398, 23.47], [2.924, 5.454, 17.613], [5.76, 9.963, 19.738], [0.489, 5.817, 22.369], [7.494, 4.44, 23.849], [9.234, 9.657, 21.894], [9.235, 10.385, 19.432], [9.757, 3.594, 19.651], [0.49, 7.247, 23.896], [6.001, 0.84, 13.522], [8.187, 4.644, 17.099], [7.096, 6.117, 20.075], [5.161, 0.159, 17.864], [0.864, 9.892, 13.632], [0.437, 5.348, 20.251], [0.775, 3.742, 11.47], [5.893, 7.568, 14.293], [0.539, 1.319, 16.907], [7.342, 4.221, 13.171], [7.33, 1.37, 15.855], [7.44, 9.496, 14.605], [3.024, 1.858, 16.936], [9.303, 7.173, 11.366], [9.585, 10.173, 17.368], [3.293, 3.184, 11.615], [3.968, 6.916, 13.512], [8.016, 7.124, 13.593], [4.286, 4.085, 16.534], [9.403, 9.137, 12.675]]}, "structure_after_r2SCAN": {"cell_angstrom": [10.5, 10.5, 29.0], "elements": "O O Si O Si O O O O O Si Si O O O O O O O Si O O Si O O O O O Si O O O O Si O Si O Si O O Si O O O Si O O O Si O Si Si Si Si Si O O O O O O O O O Si Si Si Si O Si O Si O O O Hf O O O O O O O Hf Hf O O O O O Hf Hf O O O O O O Hf Hf O O Hf O Hf O O Hf Hf O Hf Hf O O Hf O Hf O O Hf O O O O O O Hf O Hf O O Hf O O O Hf O Hf Hf O O Hf Hf O Tb Tb O O Tb O O Tb Tb Tb O O O Tb O O O O Tb O", "tags": "11101100100001111100010011001010101110101001101101000000001100000111111121221212111222211121221111211111122112211222122221212222112211121122211211111111111111111111", "positions_angstrom": [[1.726, 8.063, 12.835], [10.175, 4.281, 9.206], [1.294, 0.652, 9.106], [2.556, 7.418, 8.554], [8.859, 8.661, 13.898], [5.949, 5.305, 14.571], [2.048, 0.667, 7.728], [3.734, 3.728, 5.794], [1.362, 9.645, 9.674], [0.396, 8.59, 7.51], [4.088, 7.032, 8.204], [5.14, 9.681, 6.675], [4.251, 5.845, 7.117], [10.0, 8.7, 15.061], [4.486, 0.564, 11.18], [10.417, 1.587, 14.811], [0.321, 7.29, 9.818], [3.452, 4.155, 14.728], [7.866, 5.01, 7.405], [4.957, 4.532, 6.478], [5.914, 10.472, 7.877], [8.115, 0.052, 9.361], [1.022, 4.642, 8.368], [4.654, 8.32, 7.414], [1.615, 7.296, 16.605], [6.006, 9.154, 9.952], [7.579, 8.41, 7.706], [7.849, 2.363, 8.144], [8.911, 2.161, 14.736], [9.134, 9.117, 5.633], [9.089, 4.899, 11.649], [1.551, 3.405, 7.456], [6.929, 4.438, 9.712], [1.189, 8.236, 8.858], [5.761, 9.288, 12.563], [9.857, 3.821, 10.735], [3.757, 8.319, 11.19], [7.139, 3.821, 8.224], [2.774, 5.68, 11.842], [9.204, 5.132, 5.262], [2.261, 4.355, 11.006], [6.347, 9.361, 5.6], [3.873, 10.435, 6.002], [2.22, 4.813, 9.462], [4.974, 9.41, 11.167], [7.524, 7.031, 5.519], [5.927, 5.49, 11.803], [10.319, 1.22, 8.779], [2.306, 0.413, 6.144], [2.148, 1.569, 10.118], [7.704, 5.474, 5.856], [7.001, 9.549, 8.7], [0.225, 5.644, 5.65], [2.143, 3.384, 5.914], [7.676, 8.526, 6.08], [5.615, 3.677, 7.695], [6.231, 4.824, 5.45], [2.024, 1.841, 5.41], [5.024, 6.472, 9.436], [8.988, 2.431, 10.571], [0.423, 7.21, 5.194], [0.58, 5.734, 7.243], [1.295, 9.807, 5.478], [1.266, 4.502, 5.085], [0.193, 8.676, 5.918], [3.034, 7.344, 12.323], [6.339, 5.897, 10.272], [8.796, 1.525, 9.204], [7.524, 6.971, 10.279], [3.102, 7.163, 17.207], [4.047, 8.204, 16.412], [3.115, 1.518, 11.419], [10.003, 7.098, 21.861], [3.093, 10.331, 18.27], [8.253, 9.851, 23.635], [6.506, 8.562, 23.255], [4.823, 0.703, 20.111], [3.007, 4.578, 21.672], [8.178, 2.025, 13.291], [4.757, 2.168, 23.694], [5.426, 10.505, 15.128], [4.869, 5.598, 20.057], [6.766, 8.153, 16.328], [10.009, 3.32, 23.259], [1.254, 0.734, 22.161], [6.511, 4.57, 21.675], [1.259, 2.168, 23.688], [2.101, 10.38, 15.52], [1.323, 0.374, 20.147], [8.213, 0.649, 20.076], [10.004, 8.563, 23.254], [10.539, 8.35, 17.01], [4.75, 9.852, 23.629], [8.254, 7.411, 23.682], [9.174, 6.954, 17.33], [11.068, 8.692, 19.045], [5.919, 8.346, 19.254], [6.698, 5.469, 17.593], [8.255, 5.979, 22.155], [7.164, 10.178, 16.375], [8.113, 9.448, 18.171], [5.636, 3.019, 13.193], [7.291, 7.398, 18.193], [8.803, 3.799, 14.978], [2.403, 9.209, 19.711], [4.752, 7.413, 23.681], [4.755, 4.608, 23.627], [3.987, 1.884, 18.693], [3.856, 10.265, 16.345], [1.25, 9.854, 23.626], [4.753, 5.981, 22.155], [6.666, 4.612, 19.51], [10.808, 4.172, 17.539], [8.259, 2.166, 23.696], [4.755, 0.734, 22.167], [1.256, 4.609, 23.623], [3.045, 5.18, 19.399], [6.509, 9.821, 21.677], [3.006, 7.101, 21.857], [6.509, 3.316, 23.262], [3.008, 1.848, 21.873], [2.397, 0.944, 12.694], [6.504, 7.095, 21.865], [10.513, 1.924, 18.758], [3.002, 9.824, 21.671], [10.007, 4.573, 21.672], [3.008, 3.32, 23.257], [6.508, 1.845, 21.88], [4.403, 4.693, 13.182], [2.588, 3.242, 19.106], [10.006, 1.849, 21.875], [8.256, 0.732, 22.168], [8.536, 3.87, 19.005], [5.394, 3.265, 18.492], [3.015, 7.435, 18.838], [3.004, 8.565, 23.251], [3.566, 5.583, 17.34], [6.488, 10.16, 19.529], [1.254, 5.983, 22.15], [8.259, 4.607, 23.63], [9.999, 9.824, 21.675], [9.995, 10.558, 19.267], [10.492, 3.784, 19.426], [1.255, 7.413, 23.677], [6.267, 0.879, 13.289], [8.872, 4.822, 16.905], [7.817, 6.246, 19.883], [5.737, 0.327, 17.689], [1.036, 10.028, 13.608], [1.196, 5.507, 20.005], [0.838, 3.728, 11.446], [6.012, 7.679, 14.29], [1.079, 1.7, 16.69], [7.484, 4.293, 13.142], [7.959, 1.48, 15.887], [7.686, 9.693, 14.356], [3.534, 1.901, 16.745], [9.334, 7.183, 11.32], [10.423, 10.388, 17.267], [3.392, 3.231, 11.516], [4.103, 6.899, 13.454], [8.166, 7.211, 13.574], [4.889, 4.172, 16.288], [9.606, 9.149, 12.55]]}, "notes_on_the_results": {"known_limit": "Where our DFT code holds a lanthanide's 4f shell in the core, it uses pslibrary's PAW files with an added f projector. That projector was set by agreement with VASP, so a repeat in VASP isn't wholly independent. "}, "run_times": ["melt and quench of 2 cells with the learned potential PET-MAD, 64 runs (164 atoms): 2,140 to 5,360 s each on 4 vCPUs (AMD EPYC, Intel Xeon).", "r²SCAN relaxation in our DFT code, 128 runs (164 atoms): 125 to 1,209 s each on 16 vCPUs (AMD EPYC, Intel Xeon).", "HSE06 single point in our DFT code, 4 runs (164 atoms): 485 to 1,834 s each on 16 vCPUs (AMD EPYC, Intel Xeon)."]}